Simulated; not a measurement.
{"fragment": "MoO((CH3)3CN)", "formula": "MoC4H9NO", "face": "Mo(111)", "about": "Part of a network of reactions for the thermal atomic layer deposition of Mo on itself. The slab was cut from the crystal at rev-vdW-DF2's lattice (a = 3.149 Å), and is 9.7 Å thick, with its lowest 50% of atoms held. In rev-vdW-DF2 its surface energy is 8% above that of the lowest face that was tried, (110). In rev-vdW-DF2's tests of this slab with Cl, CO and an adatom, a finer k-mesh than the energies' moved an energy of adsorption by up to 0.03 eV (1.5%), a wider cell (where the site was the same) by 0.010 eV (0.6%), and more held layers by 0.06 eV (3.7%), where the percentages are of those energies' mean size.", "method": "Plane-wave PAW DFT. rev-vdW-DF2 made the structures and vibrations, from starts that learned potentials proposed, and r²SCAN+rVV10, optB88-vdW and RPBE are single points on those structures. optB88-vdW is close kin to rev-vdW-DF2, so their agreement shows little, and RPBE has no dispersion, so it binds large fragments too weakly. A star marks what is adsorbed. Each fragment is alone in its cell on a clean face, where a film that grows is crowded and rough. Energies are electronic, with no zero-point energy unless they say so. The slab is Mo84, with its lowest 42 atoms held, in a cell of 1.20 nm² by 27.5 Å, with a dipole correction. Its k-mesh is 2×2 shifted for structures and 3×3 shifted for energies, which are extrapolated from a Gaussian smearing of 0.2 eV. Each energy had a search for lower electronic states. rev-vdW-DF2's also tested for a magnet, and the other methods have spin only where it found one. Free molecules and solids were relaxed in rev-vdW-DF2 too, in cells and meshes of their own, and each method has one cutoff for them and the slab. Atoms count as bonded within 1.22 times the sum of their covalent radii plus 0.1 Å, and hollows of different stacking aren't told apart. Wavenumbers are with the slab held still, so by the reduced mass the stretch of a bond to one of its atoms is too low, by up to about half where that atom is much the lighter.", "search": "The learned potential PET-MAD relaxed 112 starts, which were made by docking it at random sites. It then tried 96 changes to the lowest. Another learned potential relaxed 144 more starts. DFT relaxed 5 of the proposed structures.", "known_errors": ["Against 9 binding energies of H, O and small molecules on Ru, Rh and Ir, derived from measurements, the mean absolute error was 0.33 eV (29% of the mean size) in rev-vdW-DF2, 0.49 (43%) in r²SCAN+rVV10, 0.33 (29%) in optB88-vdW and 0.29 (25%) in RPBE. In rev-vdW-DF2, all of them were too strong. RPBE's error is mostly that of NH₃ and two alkanes, which it binds too weakly or not at all. In rev-vdW-DF2, 7 differences between them of over 0.2 eV (0.61 on average) were 25% off, and 100% had the right sign. So rev-vdW-DF2 missed our pass mark (0.2 eV and 25%, with differences under 50% off and 85% right in sign). Trends between faces are barely tested. No measured case had a halogen, a precursor or a large ligand, or was on Mo or a compound.", "In all 26 whole reactions that were checked against tabulated enthalpies (of metal halides, carbonyls and RuO₄), all four methods put the way from the gaseous precursor to the film too far uphill, by a mean 1.6 to 1.9 eV a molecule (47% to 57% of the mean size). Their spread doesn't show this error, and how it's shared among the steps is unknown.", "A random 75 early fragments were searched again, about three times as hard and from another seed. In rev-vdW-DF2 that found a state over 0.1 eV lower (3% of a mean formation energy) in 6 of them, by at most 0.8 eV. The larger ones among them had had about 50 to 65 starts on PET-MAD, where later ones have 112."], "formation_energy_eV": {"reaction": "Mo(solid) + 4 CH4(g) + NH3(g) + H2O(g) → MoO((CH3)3CN)* + 6 H2(g)", "rev-vdW-DF2": -0.64, "r²SCAN+rVV10": -0.56, "optB88-vdW": -0.79, "RPBE": 1.61, "range": "2.40 eV, 267% of their mean size (0.23 eV without RPBE)", "signs": "differ, but only by RPBE's"}, "in_rev-vdW-DF2": {"bonded": "Mo to 7 Mo; N to 2 Mo; O to 2 Mo", "bonds_to_the_slab_Å": {"Mo1–Mo(s)": [2.46, 2.64, 2.84, 2.87, 2.97, 2.98, 3.19], "N15–Mo(s)": [2.1, 2.21], "O16–Mo(s)": [2.05, 2.16]}, "own_bonds_Å": {"C2–C6": 1.54, "C6–C7": 1.54, "C6–C11": 1.54, "Mo1–N15": 2.03, "C6–N15": 1.48, "Mo1–O16": 1.97}, "bader_charge_e": -1.4, "bader_charges_e": {"Mo1": 0.66, "C2": 0.01, "C6": 0.36, "C7": 0.01, "C11": -0.05, "N15": -1.23, "O16": -1.1}, "work_function_eV": {"clean": 4.27, "with_it": 3.72}, "d_band_centre_of_the_bonded_atoms_when_clean_eV": -0.17, "largest_move_of_a_slab_atom_Å": 0.17, "wavenumbers_cm-1": "60 80 97 136 149 169 210 225 249 256 274 292 330 359 383 439 486 505 536 564 767 880 900 935 949 986 1021 1145 1190 1213 1286 1338 1360 1399 1419 1430 1437 1442 1477 2737 2813 2907 2911 2971 2979 2983 2990 2999", "poses_and_their_eV_above_it_on_the_structures_mesh": [["Mo to 7 Mo; N to 2 Mo; O to 2 Mo", 0.0], ["Mo to 7 Mo; N to 2 Mo; O to 1 Mo", 0.02]], "structure_Å": "Mo1 0.00 0.00 0.91; C2 1.36 1.29 3.59; H3 2.19 0.73 3.14; H4 0.51 0.60 3.75; H5 1.67 1.66 4.57; C6 0.94 2.45 2.67; C7 -0.24 3.22 3.29; H8 0.03 3.63 4.28; H9 -1.11 2.54 3.43; H10 -0.55 4.05 2.64; C11 2.13 3.41 2.50; H12 1.81 4.26 1.84; H13 2.46 3.84 3.45; H14 2.99 2.84 2.08; N15 0.51 1.92 1.35; O16 -0.30 -1.92 1.27; Mo(s) -0.18 0.05 -1.55; Mo(s) 0.65 -2.49 -0.59; Mo(s) 1.52 2.06 -0.60; Mo(s) -2.72 0.54 -0.67; Mo(s) -1.96 -1.92 0.06; Mo(s) 2.45 -0.47 0.05; Mo(s) -1.05 2.51 0.08"}, "run_times": ["a search for a fragment's poses with the learned potential PET-MAD (100 atoms): 1,121 s on 16 vCPUs (AMD EPYC).", "relaxations with a learned potential, and not DFT (100 atoms): 36 s on one shared H100.", "rev-vdW-DF2 relaxation of a slab, 6 runs (84 to 100 atoms): 71 to 783 s each on 16 vCPUs (AMD EPYC, Intel Xeon).", "rev-vdW-DF2 single point on a slab, with a search for lower electronic states, 4 runs (84 to 100 atoms): 73 to 599 s each on 16 vCPUs (AMD EPYC, Intel Xeon).", "r²SCAN+rVV10 single point on a slab, with a search for lower electronic states, 2 runs (84 to 100 atoms): 220 to 471 s each on 16 vCPUs (AMD EPYC, Intel Xeon).", "optB88-vdW single point on a slab, with a search for lower electronic states, 2 runs (84 to 100 atoms): 70 to 124 s each on 16 vCPUs (AMD EPYC).", "RPBE single point on a slab, with a search for lower electronic states, 2 runs (84 to 100 atoms): 80 to 128 s each on 16 vCPUs (AMD EPYC).", "rev-vdW-DF2 force constants of an adsorbate by finite differences in the DFT code, 3 runs (100 atoms): 984 to 1,337 s each on 16 vCPUs (AMD EPYC, Intel Xeon)."]}